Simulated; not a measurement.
{"material": "amorphous SiO₂/largely crystalline HfO₂ with an oxide layer of 50% Sc and 50% Sr", "family": "dipole layers between amorphous silica and largely crystalline hafnia", "design": {"dopant": "Sr", "codopant": "Sc", "share": 50}, "added_cations_1e14_per_cm2": {"Sc": 3.63, "Sr": 3.63}, "method": "Learned potentials made this structure. NEP89 quenched the two films, and PET-MAD relaxed them, and then, with every mass set to 25 u, melted the middle of the stack at 5000 K, held it at 3200 K for 4.5 ps, cooled it to 1400 K in 9 ps and then to 100 K, and relaxed it. r²SCAN at 500 eV (PAW, Γ point, dipole correction) then relaxed it for up to 12 steps, towards 0.12 eV/Å. Atoms tagged 0 stayed where the potentials put them, and those tagged 2 moved as one body. The undoped stacks' and crystalline oxides' values were calculated beforehand in the DFT code, with the same PAW files. A threshold shift is the vacuum step of a blank, which is the same stack with a layer of HfO₂, less this stack's.", "check_against_measurements": "This method missed its check: for six elements, differences between mean shifts were 0.32 V off, where 0.25 was allowed and predicting no change gives 0.44. That supports a large change's direction, and not its size. The other quantities are unchecked. Measured with Sc alone, in other stacks: −0.05 V for a whole film of its oxide, with fixed charge taken out (Adachi et al., ECS Transactions 11(4), 157, 2007). Measured with Sr alone, in other stacks: the most negative of five caps of unknown dose (Kirsch et al., Applied Physics Letters, 2008), whose shifts were 0.25 to 0.6 V in size (Sivasubramani et al., VLSI Symposium 2007).", "limits": "There is no silicon channel, gate metal or fixed charge, and the layer was put at the interface by hand. The potentials have no explicit long-range electrostatics. PET-MAD's energies favour large dipoles more than r²SCAN's do, so it probably exaggerates differences between layers. The slab's free faces can set its gap. The melt's height is fixed by an assumed volume for each oxide, which the added thickness mostly repeats.", "note": "This is one small glass. Its step scatters from glass to glass by 0.6 to 1.2 V, depending on the layer, so only the mean of many is a prediction. A state's shares are as the DFT code divides it among the atoms, and another division would give other shares.", "zero_of_the_shifts": "The blank only adds HfO₂ to HfO₂, which should shift nothing, yet its vacuum step lies 0.26 ± 0.05 V from that of the stack with no layer, for an unknown cause. So the zero of these shifts is unsure by about that much, and those from the blank were mostly more negative than the measured ones.", "threshold_shift_of_all_cells_V": {"mean": -0.715, "standard_error": 0.079, "cells": 128, "mean_from_the_stack_with_no_layer": -0.45}, "r2SCAN": {"vacuum_step_hafnia_less_silica_eV": -0.343, "slab_gap_eV": 4.238, "highest_filled_state_shares": {"Si": 0.0, "O": 0.95, "Hf": 0.05, "Sr": 0.0, "Sc": 0.0}, "lowest_empty_state_shares": {"Si": 0.12, "O": 0.46, "Hf": 0.1, "Sr": 0.03, "Sc": 0.29}, "threshold_shift_V": -0.508, "largest_force_left_eV_per_angstrom": 0.085, "dopants": {"Sc": {"effective_coordination_number": 4.64, "oxygen_bond_angstrom": 2.045, "share_of_its_oxygens_on_Si": 0.7, "share_of_its_oxygens_on_Hf": 0.4}, "Sr": {"effective_coordination_number": 6.54, "oxygen_bond_angstrom": 2.627, "share_of_its_oxygens_on_Si": 0.32, "share_of_its_oxygens_on_Hf": 0.77}}, "Si_O_Si_bridges": 41, "oxygens_on_one_Si": 14, "O_O_bonds": 0}, "structure_from_the_learned_potentials": {"cell_angstrom": [10.5, 10.5, 29.0], "elements": "Si O Si O O O O O O Si O O O O Si Si O Si O Si O O O O Si O Si Si O O Si O O Si Si Si O O O Si O Si O O O Si Si Si Si O O O O O O O O O O O Si Si O O Si O O Si O O O O O O O Hf Hf O O Hf O O O Hf O O Hf O Hf O O Hf O Hf O O Hf Hf O O Hf O O Hf O O O O Hf Hf Hf O O O O O Hf O Hf O O O O O O O O Hf Hf O O O Hf Hf Hf O O O O O O Hf Hf O Sr Sr O O Sr O Sc O O O Sc Sc O O Sc O Sr O", "tags": "000101000011010100011110011110011111011001010010000110010001110111100011112121111121212121212111112212112121222211122122222112111221221212221222111111111111111111", "positions_angstrom": [[9.522, 5.212, 6.653], [1.116, 10.161, 7.863], [8.882, 2.516, 6.646], [4.91, 4.531, 12.821], [2.77, 6.05, 5.82], [7.39, 4.542, 13.72], [8.828, 3.955, 5.869], [6.67, 3.954, 9.219], [2.35, 8.626, 5.938], [1.227, 9.735, 6.273], [0.388, 8.18, 13.507], [0.381, 3.103, 11.938], [7.623, 1.512, 6.379], [4.475, 8.384, 10.285], [9.323, 7.994, 6.592], [3.376, 4.52, 9.366], [2.025, 3.406, 5.558], [4.542, 7.228, 9.103], [2.175, 1.933, 7.608], [4.658, 2.981, 12.435], [9.293, 1.529, 10.292], [1.307, 1.88, 10.002], [3.073, 2.687, 12.06], [5.944, 7.46, 8.284], [6.15, 8.318, 6.904], [4.864, 0.096, 11.437], [6.293, 5.466, 13.013], [9.59, 8.001, 9.699], [2.934, 0.062, 9.512], [8.635, 5.38, 8.02], [1.447, 2.0, 6.151], [7.52, 10.31, 11.013], [5.819, 2.491, 11.249], [7.255, 8.102, 13.906], [9.001, 1.608, 13.955], [1.769, 2.993, 11.097], [1.71, 0.561, 5.43], [4.177, 3.138, 9.535], [6.322, 9.169, 13.11], [3.375, 7.465, 6.388], [9.518, 6.581, 5.81], [9.407, 2.783, 11.294], [7.717, 8.217, 6.485], [4.313, 5.775, 9.745], [3.365, 7.484, 8.014], [2.111, 4.739, 6.534], [9.961, 7.21, 12.589], [8.258, 4.146, 8.995], [6.875, 0.624, 7.545], [3.033, 4.495, 7.829], [9.944, 7.774, 8.098], [8.453, 2.276, 12.52], [10.411, 0.88, 13.738], [5.924, 9.937, 6.997], [8.842, 2.826, 8.244], [9.937, 9.577, 10.026], [4.935, 7.755, 5.933], [0.576, 4.932, 7.032], [10.242, 9.147, 5.904], [8.015, 7.829, 9.847], [8.687, 0.093, 9.918], [5.711, 2.715, 9.598], [5.98, 1.523, 8.537], [10.286, 7.199, 10.963], [3.579, 9.835, 10.827], [8.929, 4.105, 10.479], [6.43, 6.299, 11.645], [1.67, 0.915, 8.761], [10.326, 1.927, 6.274], [8.086, 10.448, 8.39], [2.097, 4.396, 10.344], [2.513, 9.625, 11.999], [4.798, 3.447, 19.368], [1.262, 8.801, 19.686], [1.271, 4.569, 23.565], [9.995, 7.749, 19.385], [8.276, 6.014, 22.035], [6.165, 0.926, 17.698], [8.317, 6.212, 19.925], [1.361, 10.131, 18.063], [9.79, 3.796, 18.398], [1.332, 0.9, 19.857], [6.519, 2.178, 21.559], [10.179, 2.128, 19.41], [1.264, 2.126, 23.502], [6.455, 6.13, 18.182], [3.019, 3.422, 23.141], [10.48, 1.158, 17.655], [6.521, 3.428, 23.146], [2.867, 3.694, 17.701], [4.774, 9.82, 23.562], [3.043, 2.341, 19.347], [10.018, 7.421, 21.544], [2.94, 7.584, 19.454], [8.298, 1.316, 19.809], [1.271, 6.225, 19.895], [6.427, 0.641, 12.554], [4.665, 10.082, 18.215], [6.524, 10.148, 21.748], [8.276, 9.826, 23.56], [6.443, 2.116, 19.317], [3.024, 4.892, 21.75], [2.796, 6.252, 17.847], [6.465, 7.698, 19.448], [10.02, 10.148, 21.738], [5.168, 5.156, 16.25], [3.018, 2.171, 21.554], [0.616, 4.725, 16.1], [4.774, 0.763, 22.04], [10.024, 8.675, 23.128], [1.271, 0.76, 22.027], [10.012, 2.175, 21.548], [3.018, 8.885, 17.807], [10.026, 5.795, 13.324], [7.147, 3.492, 18.079], [8.272, 2.133, 23.511], [4.774, 6.011, 22.038], [4.597, 6.241, 19.851], [3.025, 8.674, 23.132], [6.534, 7.426, 21.553], [3.027, 7.42, 21.549], [3.026, 10.144, 21.741], [4.768, 4.572, 23.57], [1.34, 3.43, 19.658], [4.744, 8.808, 19.775], [1.273, 7.378, 23.497], [4.729, 0.936, 19.881], [1.145, 4.887, 18.176], [8.327, 5.136, 18.177], [8.283, 7.382, 23.51], [6.523, 4.899, 21.756], [9.202, 2.756, 15.078], [8.272, 0.767, 22.033], [1.273, 6.006, 22.031], [4.462, 5.029, 18.088], [4.766, 2.129, 23.515], [8.392, 7.834, 12.744], [4.779, 7.379, 23.508], [8.273, 4.577, 23.566], [10.022, 4.893, 21.746], [3.052, 0.963, 17.828], [6.529, 8.676, 23.138], [10.019, 3.422, 23.137], [1.274, 9.82, 23.552], [6.495, 3.127, 15.61], [1.201, 2.185, 15.813], [10.34, 8.888, 17.607], [8.184, 8.719, 19.285], [0.969, 7.498, 15.943], [8.089, 5.549, 16.206], [6.663, 8.173, 11.122], [5.97, 8.586, 17.512], [6.206, 6.792, 14.104], [10.089, 6.346, 17.937], [9.388, 4.771, 14.862], [6.421, 6.796, 16.253], [7.668, 0.744, 14.302], [7.743, 8.326, 15.39], [1.296, 9.916, 13.608], [5.193, 1.995, 13.6], [8.206, 10.039, 17.131], [1.618, 10.001, 15.554]]}, "structure_after_r2SCAN": {"cell_angstrom": [10.5, 10.5, 29.0], "elements": "Si O Si O O O O O O Si O O O O Si Si O Si O Si O O O O Si O Si Si O O Si O O Si Si Si O O O Si O Si O O O Si Si Si Si O O O O O O O O O O O Si Si O O Si O O Si O O O O O O O Hf Hf O O Hf O O O Hf O O Hf O Hf O O Hf O Hf O O Hf Hf O O Hf O O Hf O O O O Hf Hf Hf O O O O O Hf O Hf O O O O O O O O Hf Hf O O O Hf Hf Hf O O O O O O Hf Hf O Sr Sr O O Sr O Sc O O O Sc Sc O O Sc O Sr O", "tags": "000101000011010100011110011110011111011001010010000110010001110111100011112121111121212121212111112212112121222211122122222112111221221212221222111111111111111111", "positions_angstrom": [[9.522, 5.212, 6.653], [1.116, 10.161, 7.863], [8.882, 2.516, 6.646], [4.788, 4.45, 12.617], [2.77, 6.05, 5.82], [7.282, 4.406, 13.467], [8.828, 3.955, 5.869], [6.67, 3.954, 9.219], [2.35, 8.626, 5.938], [1.227, 9.735, 6.273], [0.277, 8.02, 13.415], [0.321, 3.043, 11.939], [7.623, 1.512, 6.379], [4.457, 8.386, 10.261], [9.323, 7.994, 6.592], [3.347, 4.515, 9.375], [2.025, 3.406, 5.558], [4.542, 7.228, 9.103], [2.175, 1.933, 7.608], [4.59, 2.874, 12.338], [9.244, 1.498, 10.267], [1.23, 1.872, 9.966], [3.002, 2.568, 12.004], [5.944, 7.46, 8.284], [6.15, 8.318, 6.904], [4.762, 0.068, 11.452], [6.193, 5.346, 12.786], [9.576, 7.978, 9.681], [2.92, 0.073, 9.512], [8.635, 5.38, 8.02], [1.447, 2.0, 6.151], [7.459, 10.25, 10.974], [5.796, 2.399, 11.199], [7.14, 7.925, 13.783], [8.91, 1.449, 13.884], [1.7, 2.955, 11.082], [1.71, 0.561, 5.43], [4.173, 3.147, 9.532], [6.245, 9.039, 13.012], [3.375, 7.465, 6.388], [9.518, 6.581, 5.81], [9.346, 2.732, 11.291], [7.717, 8.217, 6.485], [4.262, 5.786, 9.738], [3.365, 7.484, 8.014], [2.111, 4.739, 6.534], [9.868, 7.058, 12.49], [8.258, 4.146, 8.995], [6.875, 0.624, 7.545], [3.033, 4.495, 7.829], [9.944, 7.774, 8.098], [8.37, 2.163, 12.474], [10.312, 0.735, 13.62], [5.924, 9.937, 6.997], [8.842, 2.826, 8.244], [9.909, 9.543, 10.062], [4.935, 7.755, 5.933], [0.576, 4.932, 7.032], [10.242, 9.147, 5.904], [8.002, 7.824, 9.766], [8.656, 0.054, 9.923], [5.705, 2.718, 9.58], [5.98, 1.523, 8.537], [10.25, 7.098, 10.882], [3.52, 9.785, 10.812], [8.909, 4.074, 10.484], [6.369, 6.204, 11.438], [1.67, 0.915, 8.761], [10.326, 1.927, 6.274], [8.086, 10.448, 8.39], [2.06, 4.36, 10.341], [2.43, 9.486, 11.928], [4.512, 3.152, 19.08], [0.992, 8.519, 19.41], [0.975, 4.264, 23.293], [9.717, 7.486, 19.126], [7.98, 5.709, 21.763], [5.879, 0.658, 17.429], [8.02, 5.945, 19.673], [1.09, 9.864, 17.766], [9.515, 3.518, 18.145], [1.043, 0.61, 19.582], [6.223, 1.873, 21.287], [9.894, 1.837, 19.142], [0.968, 1.82, 23.23], [6.175, 5.851, 17.938], [2.723, 3.116, 22.869], [10.214, 0.897, 17.379], [6.225, 3.123, 22.873], [2.566, 3.42, 17.454], [4.478, 9.514, 23.289], [2.76, 2.052, 19.102], [9.722, 7.116, 21.272], [2.668, 7.319, 19.199], [8.014, 1.012, 19.52], [0.989, 5.944, 19.638], [6.357, 0.537, 12.512], [4.386, 9.804, 17.94], [6.228, 9.843, 21.476], [7.98, 9.521, 23.287], [6.155, 1.819, 19.062], [2.728, 4.587, 21.477], [2.519, 5.984, 17.594], [6.184, 7.421, 19.196], [9.724, 9.842, 21.466], [4.883, 4.924, 15.984], [2.722, 1.866, 21.281], [0.412, 4.562, 15.882], [4.478, 0.457, 21.767], [9.728, 8.37, 22.855], [0.975, 0.454, 21.754], [9.716, 1.87, 21.276], [2.75, 8.598, 17.532], [9.929, 5.628, 13.17], [6.876, 3.228, 17.881], [7.976, 1.828, 23.239], [4.478, 5.705, 21.766], [4.31, 5.949, 19.579], [2.729, 8.368, 22.859], [6.238, 7.121, 21.281], [2.731, 7.114, 21.277], [2.73, 9.839, 21.469], [4.472, 4.266, 23.297], [1.054, 3.137, 19.414], [4.461, 8.529, 19.51], [0.977, 7.073, 23.225], [4.439, 0.641, 19.612], [0.857, 4.625, 17.981], [8.056, 4.869, 17.954], [7.987, 7.077, 23.238], [6.227, 4.594, 21.484], [9.074, 2.603, 14.988], [7.976, 0.461, 21.761], [0.977, 5.7, 21.759], [4.179, 4.754, 17.832], [4.47, 1.823, 23.243], [8.298, 7.688, 12.628], [4.483, 7.074, 23.236], [7.977, 4.271, 23.294], [9.726, 4.587, 21.473], [2.789, 0.707, 17.559], [6.233, 8.371, 22.865], [9.723, 3.117, 22.865], [0.978, 9.514, 23.28], [6.371, 2.977, 15.448], [1.098, 2.04, 15.685], [10.084, 8.604, 17.33], [7.902, 8.441, 19.014], [0.918, 7.196, 15.763], [7.804, 5.245, 15.988], [6.644, 8.104, 11.039], [5.677, 8.298, 17.243], [6.055, 6.638, 13.889], [9.799, 6.073, 17.704], [9.224, 4.603, 14.696], [6.16, 6.551, 16.042], [7.592, 0.566, 14.236], [7.602, 8.059, 15.274], [1.173, 9.755, 13.516], [5.117, 1.916, 13.526], [7.989, 9.838, 16.921], [1.446, 9.819, 15.436]]}, "run_times": ["melt and quench of 2 cells with the learned potential PET-MAD, 64 runs (162 atoms): 1,805 to 4,701 s each on 4 vCPUs (AMD EPYC, Intel Xeon).", "r²SCAN relaxation, 128 runs (162 atoms): 118 to 1,779 s each on 16 vCPUs (AMD EPYC, Intel Xeon).", "HSE06 single point, 4 runs (162 atoms): 430 to 992 s each on 16 vCPUs (AMD EPYC, Intel Xeon)."]}